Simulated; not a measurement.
{"formula": "Ag2ZnSiO4", "space_group": "Pc", "property": "Seebeck coefficient against doping and temperature", "of": {"carriers": "holes"}, "method": {"name": "Boltzmann equation at a constant relaxation time, on HSE06's bands with spin–orbit coupling, as our own script fitted them to its levels and r²SCAN's", "program": "The DFT code and BoltzTraP2 26.3.1", "known_error": "In our tests on 16 doped crystals with gaps under 1 eV in r²SCAN, it missed 66 measured coefficients by 20 μV/K in the median, and nine in ten by under 70."}, "notes": ["BoltzTraP2 interpolated the bands from 251 k-points that symmetry leaves distinct, and misses further points near the edges by about 1 meV.", "Each mass is that of one parabolic band with as many holes and the same conductivity or Seebeck coefficient.", "The values without an axis are for grains of all orientations side by side. In so low a symmetry the axes are the conductivity's principal ones, which are found anew at each doping and temperature.", "While one sign of carrier conducts, the coefficient depends on how the relaxation time changes with energy, and not on its length. The second set of values has scattering in proportion to the density of states, which in doped crystals missed measurements by more, nearly always falling short, and sometimes had the wrong sign.", "Doping only moves the Fermi level in the static crystal's bands, which is crude at 10²¹ per cm³. Phonon drag and polarons are left out, and whether the crystal can be so doped or so heated isn't calculated.", "The remaining notes are on the crystal's structure and ground state.", "r²SCAN puts Cu's and Ag's filled d levels too high, so such a compound's gap is typically 0.8 to 1.5 eV too narrow, and can close."], "caution": "Some of these results are doubtful; see the notes after them.", "values": {"net_doping_per_cm3": [1e+18, 1e+19, 1e+20, 1e+21], "seebeck_coefficient_microvolt_per_K": {"300 K": [756, 558, 361, 172], "600 K": [823, 624, 426, 229], "900 K": [854, 656, 458, 259]}, "seebeck_coefficient_with_scattering_by_density_of_states_microvolt_per_K": {"300 K": [672, 474, 281, 120], "600 K": [780, 581, 384, 194], "900 K": [826, 628, 430, 234]}, "seebeck_coefficient_by_axis_microvolt_per_K": {"best conducting": {"300 K": [754, 556, 359, 172], "600 K": [819, 620, 422, 224], "900 K": [846, 648, 449, 250]}, "second": {"300 K": [762, 563, 366, 174], "600 K": [834, 636, 437, 241], "900 K": [874, 676, 478, 280]}, "third": {"300 K": [756, 558, 361, 174], "600 K": [825, 626, 428, 231], "900 K": [859, 661, 462, 264]}}, "conductivity_over_relaxation_time_1e18_per_ohm_m_s": {"300 K": [0.0056, 0.056, 0.56, 5.0], "600 K": [0.0039, 0.039, 0.39, 3.7], "900 K": [0.003, 0.03, 0.3, 2.8]}, "conductivity_over_relaxation_time_by_axis_1e18_per_ohm_m_s": {"best conducting": {"300 K": [0.011, 0.11, 1.1, 9.7], "600 K": [0.0075, 0.075, 0.75, 7.0], "900 K": [0.0056, 0.055, 0.55, 5.2]}, "second": {"300 K": [0.0033, 0.033, 0.33, 3.1], "600 K": [0.0025, 0.025, 0.25, 2.3], "900 K": [0.002, 0.02, 0.2, 1.9]}, "third": {"300 K": [0.0026, 0.026, 0.26, 2.3], "600 K": [0.0018, 0.018, 0.18, 1.7], "900 K": [0.0014, 0.014, 0.14, 1.3]}}, "fermi_level_below_the_valence_band_top_eV": {"300 K": [-0.16, -0.1, -0.04, 0.03], "600 K": [-0.39, -0.27, -0.15, -0.02], "900 K": [-0.63, -0.45, -0.27, -0.09]}, "conductivity_mass_in_electron_masses": {"300 K": [5.0, 5.0, 5.1, 5.6], "600 K": [7.1, 7.1, 7.2, 7.6], "900 K": [9.4, 9.4, 9.5, 9.9]}, "seebeck_mass_in_electron_masses": {"300 K": [7.6, 7.6, 7.7, 7.5], "600 K": [6.4, 6.4, 6.4, 6.1], "900 K": [5.5, 5.5, 5.4, 5.3]}, "highest_power_factor_over_relaxation_time_1e10_W_per_m_K2_s": {"300 K": 15, "600 K": 19, "900 K": 19}, "doping_at_that_power_factor_per_cm3": {"300 K": 1e+21, "600 K": 1e+21, "900 K": 1e+21}, "seebeck_coefficient_at_that_power_factor_microvolt_per_K": {"300 K": 172, "600 K": 229, "900 K": 259}, "gap_of_these_bands_eV": 2.18}, "structure": {"cell": {"a": 5.468, "b": 5.454, "c": 8.779, "beta": 127.53}, "sites": [["Ag", "2a", 0, 0.1992, 0], ["Ag", "2a", 0.2194, 0.2986, 0.7348], ["Zn", "2a", 0.4805, 0.1912, 0.4919], ["Si", "2a", 0.7337, 0.3117, 0.2436], ["O", "2a", 0.0643, 0.2892, 0.2812], ["O", "2a", 0.4735, 0.154, 0.0509], ["O", "2a", 0.6248, 0.4012, 0.7109], ["O", "2a", 0.7683, 0.2069, 0.4305]], "relaxed_in": "r²SCAN", "starting_structure": "a measured one from the Crystallography Open Database"}, "ground_state": {"method": "r²SCAN", "program": "dft", "energy_above_hull_meV_per_atom": 15, "magnetic_order": "none"}, "notes_on_the_results": {"notes": ["The bands are r²SCAN's, corrected by a fit to HSE06's own levels at 40 k-points. Near the edges the fit misses a point that is left out of it by about 2 meV, on average.", "The bands have a gap of 2.18 eV, against a gap of 0.99 eV in r²SCAN with spin–orbit coupling.", "Within 0.3 eV of their top, the valence bands have maxima at a point near k = (0.15, 0.5, 0.23) (2 valleys, with one spin), at the zone-boundary point k = (0.5, 0, 0) (one valley, with one spin, 0.03 eV lower), at the zone-boundary point k = (0.5, 0, 0) (one valley, 0.08 eV lower), at Γ (one valley, with one spin, 0.11 eV lower) and further off at other points. Here k is in the reciprocal axes of the conventional cell. Valleys with a barrier of under 15 meV between them count as one. Where the coupling parts the spins, a valley that is named for a point may lie beside it.", "The highest power factor is sought among the dopings of 10¹⁷ to 10²¹ per cm³ that give the coefficient the carriers' own sign, and leave the Fermi level within 0.5 eV of the gap. At 300, 600 and 900 K it is still rising at one of those limits."]}, "run_times": {"this_property": ["r²SCAN+SOC single point with band energies, 6 runs (16 atoms, 54 k-points): from 34 s (bands at 10 k-points) to 3.4 min (bands at 89 k-points) on 16 vCPUs, summing to 9.3 min.", "Gaussian-process model of a hybrid's correction to the bands, 3 runs: 2 to 5 s each on 4 vCPUs (AMD EPYC), summing to 9 s.", "HSE06+SOC single point with band energies, 3 runs (16 atoms, 3×3×3 k-mesh, light settings): from 5.2 min (bands at 9 k-points) to 14 min (bands at 12 k-points) on 16 vCPUs, summing to 29 min.", "BoltzTraP2, band interpolation and Boltzmann transport (16 atoms, 22 bands, 251 irreducible k-points): 9 s on 4 vCPUs (AMD EPYC).", "BoltzTraP2, band interpolation and search for valleys (16 atoms, 22 bands, 251 irreducible k-points): 4 s on 4 vCPUs (AMD EPYC).", "Together these used 10 vCPU-hours."]}}